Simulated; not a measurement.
{"material": "amorphous Al₆₇Hf₁₇Mg₁₆ oxide", "family": "amorphous high-κ oxides", "design": {"base": "Al", "second": "Hf", "second_percent": 17, "third": "Mg", "third_percent": 16, "fourth": null, "fourth_percent": 0, "nitrogen": 0}, "nominal_atomic_percent": {"Al": 26.75, "Hf": 6.79, "Mg": 6.39, "O": 60.08}, "method": "One cell of this glass, which learned potentials quenched from the melt and DFT then relaxed. One cell's values scatter about the glass's. Springs kept the hot anions from pairing. So fast a quench leaves more disorder than a real glass has, and the composition may really crystallise or unmix. VASP then calculated the cells in r²SCAN+rVV10 at one k-point, without spin. A cell counts as relaxed if no force is over 0.15 eV/Å. A learned potential proposes how the ions follow a strain or a field, and directions in which it slides are pinned. That can leave one cell's modulus a fifth too high. The moduli are Voigt's averages, an upper bound. Neighbours are counted within 1.32 times the cation's usual distance to its three nearest anions, and their means are over the cations. The mean bond length averages each kind of bond's median. The formation energy is from the elements' crystals and molecules, whose runs had their own cutoff and k-meshes, with no correction. The electrons' responses are plain r²SCAN's. The spectrum is of independent electrons on a finer mesh, with the empty bands raised by HSE06's shift. Tauc's line is fitted where α is 30,000 to 200,000 per cm, and no gap is given where it ends well below the cells' lowest transitions. The index is at 633 nm, from ε∞ in a finite field, with that spectrum's dispersion.", "check_against_measurements": {"summary": "Against measurements on dense films and bulk glasses of oxides and oxynitrides, this method's mean error, and its root-mean-square error in a change, were: density 1% low and 5% (45 cases); Young's modulus 18% low and 21% (29 cases); index 1% high and 3% (34 cases); dielectric constant κ 3% low and 37% (76 cases); Tauc gap 13% low and 23% (31 cases, and 1 with no value). Over amorphous materials of all sorts, they were 1% high and 2% for 50 bond lengths, and 1% high and 13% for 53 coordination numbers. No formation energy or thermal conductivity was compared.", "properties": {"density": {"bar": "met", "least_change_taken_as_resolved": "12%"}, "Young's modulus": {"bar": "missed, with an error in a change of 21% (23% among films), against a bar of 11% and 64% for predicting no change", "least_change_taken_as_resolved": "26%"}, "refractive index": {"bar": "missed, with an error in a change of 4.1% among films, against a bar of 3.5% and 19% for predicting no change", "least_change_taken_as_resolved": "7%"}, "dielectric constant κ": {"bar": "missed, with an error in a change of 37% (45% among films), against a bar of 15% and 90% for predicting no change", "least_change_taken_as_resolved": "57%"}, "Tauc gap": {"bar": "missed, with an error in a change of 23%, against a bar of 9% and 39% for predicting no change", "least_change_taken_as_resolved": "26%"}, "mean bond length": {"bar": "missed, with an error in a change of 2.7% among films, against a bar of 2% and 22% for predicting no change", "least_change_taken_as_resolved": "4%"}, "mean coordination number": {"bar": "missed, with an error in a change of 13% (15% among films), against a bar of 10% and 69% for predicting no change", "least_change_taken_as_resolved": "17%"}}}, "atoms_in_the_cell": {"Al": 26, "Hf": 7, "Mg": 6, "O": 59}, "density_g_per_cm3": 4.786, "youngs_modulus_gpa": 161.484, "mean_coordination": 5.026, "mean_bond_length_angstrom": 1.915, "formation_energy_ev_per_atom": -3.298, "static_dielectric_constant": 10.751, "refractive_index": 1.787, "tauc_gap_ev": 5.864, "bulk_modulus_gpa": 134.296, "shear_modulus_gpa": 62.129, "electronic_dielectric_constant": 3.134, "hse06_gap_between_levels_at_gamma_ev": 5.654, "failures": [], "structure_from_the_learned_potential": {"cubic_cell_side_angstrom": 10.193, "positions_angstrom": {"Al": [[4.169, 3.963, 0.038], [5.228, 5.817, 2.891], [9.472, 3.365, 8.376], [10.118, 5.759, 9.486], [5.973, 1.913, 7.206], [2.345, 3.769, 7.816], [8.096, 0.516, 8.114], [10.174, 8.295, 2.197], [9.672, 0.537, 4.857], [8.006, 3.004, 5.569], [9.968, 0.536, 0.079], [1.774, 9.396, 4.562], [4.032, 0.059, 2.205], [4.097, 9.854, 6.955], [8.161, 5.585, 6.582], [6.325, 8.146, 7.146], [9.999, 3.636, 0.982], [4.278, 9.7, 9.618], [6.272, 1.642, 0.225], [7.928, 8.338, 9.668], [7.803, 6.766, 1.525], [3.088, 3.357, 2.86], [4.872, 6.908, 0.162], [1.237, 2.754, 4.956], [2.152, 5.945, 1.681], [1.912, 8.497, 10.151]], "Hf": [[8.154, 8.073, 4.173], [9.897, 4.88, 3.696], [6.867, 3.406, 2.41], [4.854, 8.214, 4.423], [10.148, 7.795, 7.188], [2.432, 5.619, 5.185], [1.368, 0.643, 7.57]], "Mg": [[1.306, 1.307, 2.256], [5.201, 5.03, 7.594], [4.901, 3.021, 4.927], [6.55, 0.537, 4.868], [7.205, 10.118, 2.128], [2.911, 7.047, 7.775]], "O": [[3.326, 1.644, 2.521], [4.181, 6.296, 4.353], [0.242, 9.934, 1.585], [3.054, 4.336, 1.368], [7.535, 1.261, 6.506], [0.228, 8.667, 3.975], [0.828, 9.661, 9.187], [4.975, 4.046, 3.195], [0.699, 5.177, 0.873], [8.237, 8.504, 2.057], [1.411, 7.576, 1.371], [1.75, 2.424, 6.754], [1.605, 7.234, 6.157], [3.194, 9.095, 3.586], [8.882, 3.775, 2.371], [9.625, 1.538, 8.395], [5.529, 9.91, 3.258], [6.696, 1.606, 8.757], [1.606, 5.858, 3.371], [6.698, 5.397, 1.827], [8.962, 7.033, 0.124], [6.481, 7.641, 0.25], [3.668, 7.931, 9.441], [7.462, 1.709, 1.498], [8.33, 10.061, 9.908], [8.937, 4.143, 9.848], [5.358, 0.215, 0.681], [5.731, 3.499, 6.602], [1.196, 7.171, 8.872], [8.165, 4.729, 4.875], [9.579, 2.293, 5.102], [4.917, 0.99, 6.083], [0.452, 2.072, 0.617], [8.0, 8.729, 7.893], [3.001, 3.516, 4.695], [2.439, 9.784, 6.18], [3.249, 0.325, 8.389], [5.53, 3.114, 0.74], [4.798, 5.435, 9.46], [0.82, 4.279, 8.476], [3.219, 5.196, 7.086], [1.154, 3.231, 3.078], [5.491, 9.408, 8.188], [4.087, 6.634, 1.72], [10.054, 9.858, 6.441], [6.577, 6.37, 7.093], [8.93, 7.082, 5.705], [8.341, 3.83, 7.138], [8.247, 10.143, 4.037], [6.373, 7.192, 3.486], [3.018, 9.709, 0.795], [1.173, 0.879, 4.281], [6.612, 8.778, 5.491], [0.739, 4.511, 5.422], [3.565, 3.127, 8.853], [9.148, 6.582, 2.871], [4.383, 8.1, 6.447], [6.782, 2.455, 4.268], [9.257, 6.169, 7.91]]}}, "structure_relaxed_by_dft": {"cubic_cell_side_angstrom": 10.18, "positions_angstrom": {"Al": [[4.16, 3.948, 0.049], [5.218, 5.811, 2.888], [9.456, 3.364, 8.362], [10.099, 5.751, 9.469], [5.961, 1.915, 7.203], [2.34, 3.769, 7.818], [8.085, 0.517, 8.099], [10.157, 8.277, 2.191], [9.671, 0.529, 4.834], [7.999, 2.992, 5.558], [9.956, 0.534, 0.076], [1.768, 9.358, 4.578], [4.03, 0.053, 2.207], [4.088, 9.848, 6.948], [8.157, 5.58, 6.563], [6.321, 8.139, 7.136], [9.985, 3.629, 0.972], [4.272, 9.693, 9.612], [6.274, 1.635, 0.232], [7.917, 8.331, 9.658], [7.788, 6.76, 1.523], [3.083, 3.353, 2.863], [4.862, 6.898, 0.161], [1.236, 2.743, 4.952], [2.148, 5.939, 1.681], [1.907, 8.487, 10.142]], "Hf": [[8.147, 8.062, 4.167], [9.893, 4.865, 3.685], [6.859, 3.406, 2.407], [4.852, 8.201, 4.417], [10.139, 7.792, 7.184], [2.43, 5.612, 5.184], [1.365, 0.653, 7.57]], "Mg": [[1.315, 1.301, 2.25], [5.208, 5.038, 7.585], [4.888, 3.007, 4.925], [6.544, 0.535, 4.864], [7.217, 10.117, 2.149], [2.912, 7.064, 7.744]], "O": [[3.334, 1.642, 2.524], [4.181, 6.282, 4.353], [0.241, 9.919, 1.581], [3.056, 4.339, 1.38], [7.524, 1.266, 6.496], [0.214, 8.666, 3.968], [0.818, 9.639, 9.171], [4.967, 4.043, 3.196], [0.698, 5.166, 0.87], [8.227, 8.494, 2.053], [1.403, 7.561, 1.366], [1.751, 2.428, 6.746], [1.609, 7.245, 6.128], [3.189, 9.081, 3.586], [8.87, 3.769, 2.357], [9.615, 1.539, 8.379], [5.528, 9.893, 3.253], [6.69, 1.608, 8.75], [1.603, 5.853, 3.368], [6.685, 5.393, 1.822], [8.952, 7.025, 0.119], [6.47, 7.63, 0.246], [3.66, 7.923, 9.428], [7.466, 1.707, 1.503], [8.319, 10.055, 9.89], [8.914, 4.14, 9.833], [5.348, 0.218, 0.686], [5.707, 3.497, 6.599], [1.197, 7.161, 8.853], [8.151, 4.719, 4.858], [9.57, 2.286, 5.081], [4.914, 0.985, 6.07], [0.458, 2.068, 0.608], [7.998, 8.721, 7.877], [2.995, 3.515, 4.695], [2.429, 9.77, 6.191], [3.241, 0.325, 8.386], [5.527, 3.107, 0.747], [4.782, 5.42, 9.453], [0.81, 4.278, 8.465], [3.211, 5.193, 7.09], [1.151, 3.222, 3.076], [5.485, 9.398, 8.178], [4.077, 6.635, 1.721], [10.04, 9.846, 6.426], [6.573, 6.369, 7.073], [8.938, 7.065, 5.69], [8.332, 3.827, 7.121], [8.234, 10.138, 4.025], [6.369, 7.184, 3.472], [3.011, 9.695, 0.8], [1.19, 0.87, 4.278], [6.611, 8.764, 5.482], [0.736, 4.507, 5.42], [3.527, 3.1, 8.873], [9.139, 6.571, 2.862], [4.375, 8.091, 6.438], [6.769, 2.451, 4.264], [9.247, 6.16, 7.893]]}}, "run_times": ["melt and quench on the learned potential PET-MAD-S 1.6 (with VASP's single points, to correct its pressure), 6 runs (97 to 103 atoms): 5,726 to 7,707 s each on 4 vCPUs (AMD EPYC).", "r²SCAN+rVV10 relaxation in VASP, 6 runs (97 to 103 atoms): 172 to 342 s each on 16 vCPUs (AMD EPYC, Intel Xeon).", "r²SCAN response to a field in VASP, 4 runs (97 to 103 atoms): 506 to 971 s each on 16 vCPUs (AMD EPYC, Intel Xeon).", "r²SCAN+rVV10 force constants in VASP, 4 runs (97 to 103 atoms): 451 to 520 s each on 16 vCPUs (AMD EPYC, Intel Xeon).", "r²SCAN+rVV10 elastic constants in VASP, 6 runs (97 to 103 atoms): 488 to 909 s each on 16 vCPUs (AMD EPYC, Intel Xeon).", "HSE06 levels in VASP, 4 runs (97 to 103 atoms): 100 to 177 s each on 16 vCPUs (AMD EPYC, Intel Xeon).", "r²SCAN optical spectrum in VASP, 4 runs (97 to 103 atoms): 324 to 539 s each on 16 vCPUs (AMD EPYC, Intel Xeon)."]}